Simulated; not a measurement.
{"step": "SiH3OCH3* → CH3O* + SiH3*", "face": "NbSi₂(10-12)", "about": "Part of a network of reactions for the thermal atomic layer deposition of NbSi2 on itself. The slab was cut from the crystal at rev-vdW-DF2's lattice (a = 4.810, c = 6.607 Å), and is 7.6 Å thick, with its lowest 52% of atoms held and Si outermost. In rev-vdW-DF2 it had the lowest surface energy, by only 1 to 3%, of 24 endings of 6 low-index faces that aren't polar, each in its smallest cell, at chemical potentials midway between those of the film's equilibria with its two neighbouring solids. In rev-vdW-DF2's tests of this slab with Cl, CO and an adatom, a finer k-mesh than the energies' moved an energy of adsorption by up to 0.006 eV (0.5%), a wider cell (where the site was the same) by 0.01 eV (1.0%), and more held layers by 0.03 eV (2.5%), where the percentages are of those energies' mean size.", "method": "Plane-wave PAW DFT in our DFT code. rev-vdW-DF2 made the structures and vibrations, from starts that learned potentials proposed, and r²SCAN+rVV10, optB88-vdW and RPBE are single points on those structures. optB88-vdW is close kin to rev-vdW-DF2, so their agreement shows little, and RPBE has no dispersion, so it binds large fragments too weakly. A star marks what is adsorbed. Each fragment is alone in its cell on a clean face, where a film that grows is crowded and rough. Energies are electronic, with no zero-point energy unless they say so. The slab is Nb27Si60, with its lowest 45 atoms held, in a cell of 1.53 nm² by 25 Å, with a dipole correction. Its k-mesh is 2×2 shifted for structures and 3×3 shifted for energies, which are extrapolated from a Gaussian smearing of 0.2 eV. Each energy had a search for lower electronic states. rev-vdW-DF2's also tested for a magnet, and the other methods have spin only where it found one. Wavenumbers are with the slab held still, so by the reduced mass the stretch of a bond to one of its atoms is too low, by up to about half where that atom is much the lighter. Reactants and products are each at their lowest found, and apart, from runs that aren't among those timed here. For a metal complex that any cycle doses, a whole silane, H2, O2, O3 and N2O, that is only among the forms in which it lands from the gas. Free molecules and solids were relaxed in rev-vdW-DF2 too, in cells and meshes of their own, and each method has one cutoff for them and the slab. Atoms count as bonded within 1.22 times the sum of their covalent radii plus 0.1 Å, and hollows of different stacking aren't told apart.", "search": "The learned potential PET-MAD began 18 scans and 40 guesses with the bonds half made, and refined the lowest, which it also tried at 24 other places. Another learned potential climbed from 32 copies of the lowest tops. DFT tried 3 of the lowest paths, and a lower one may exist. Moves between sites and conformers are taken to be faster than the step. One calculator jumped between all these structures, which is the likely cause of any warning on its trajectory's energy.", "known_errors": ["Against 15 barriers of small molecules on Ru, Rh, Ir and NiAl, derived from measurements (three are those of functionals that match molecular beams, one of them RPBE), the mean absolute error was 0.41 eV (46% of the mean size) in rev-vdW-DF2, 0.50 (55%) in r²SCAN+rVV10, 0.35 (39%) in optB88-vdW and 0.16 (18%) in RPBE. On average rev-vdW-DF2 put the 7 from the gas 0.56 eV (77%) too low, the 5 splittings on the surface 0.29 eV (31%) too low and the 3 recombinations 0.28 eV (22%) too high. In rev-vdW-DF2, 29 differences between them of over 0.2 eV (0.87 on average) were 58% off, and 86% had the right sign. So rev-vdW-DF2 missed our pass mark (0.2 eV and 25%, with differences under 50% off and 85% right in sign). RPBE met it. Trends between faces are barely tested. No measured case had a halogen, a precursor or a large ligand, or was on Mo or a silicide.", "A random 162 steps were searched again on PET-MAD alone, about three times as hard and from another seed. In rev-vdW-DF2 its top was over 0.1 eV lower (about 14% of a typical barrier) in 24, and that much higher in 11. Only 10 of the lower ones were converged saddles that lead to the products, and those were at most 0.5 eV lower.", "As a test of the program alone, VASP made r²SCAN+rVV10 single points on the same structures for 1099 steps of smaller fragments without spin. Its barriers differed from our DFT code's by a mean 0.004 eV (0.6% of their mean size), and by at most 0.03."], "outcome": "The top is a saddle that was converged on DFT's forces, with a negative curvature along its mode. DFT relaxations from its two sides gave the structures before and after it. Those could stop at 0.05 eV/Å, so either may be a shelf and no true minimum.", "top_above_the_reactants_eV": {"rev-vdW-DF2": 0.26, "r²SCAN+rVV10": 0.27, "optB88-vdW": 0.23, "RPBE": 0.26, "range": "0.04 eV, 16% of their mean size (0.04 eV without RPBE)"}, "top_above_the_free_molecule_eV": {"rev-vdW-DF2": -0.92, "r²SCAN+rVV10": -1.0, "optB88-vdW": -0.77, "RPBE": 0.0, "range": "1.00 eV, 149% of their mean size (0.23 eV without RPBE)", "signs": "too near zero to tell"}, "reaction_energy_eV": {"rev-vdW-DF2": -0.5, "r²SCAN+rVV10": -0.56, "optB88-vdW": -0.63, "RPBE": -0.47, "range": "0.16 eV, 30% of their mean size (0.13 eV without RPBE)", "signs": "agree"}, "rates": {"about": "By transition-state theory, at kT/h over the highest in free energy of the top and the two sides, with no tunnelling, diffusion or count of equivalent paths. Where two fragments meet, a constant is per site, and is to be multiplied by both coverages. The adsorbate's atoms vibrate harmonically on a rigid slab, with imaginary modes and those under 50 cm⁻¹ raised to that, which understates the entropy of what is loosely bound.", "°C": [200, 300, 400], "forward": {"rev-vdW-DF2_zero_point_change_to_the_top_eV": -0.05, "rev-vdW-DF2_prefactor_over_the_top_at_300_°C_per_s": "1.5e+13", "log10_rate_constant_per_s": {"rev-vdW-DF2": [10.8, 11.3, 11.6], "r²SCAN+rVV10": [10.8, 11.2, 11.6], "optB88-vdW": [11.2, 11.6, 11.8], "RPBE": [10.8, 11.3, 11.6], "range": [0.4, 0.4, 0.2], "range_without_RPBE": [0.4, 0.4, 0.2]}}, "backward": {"rev-vdW-DF2_zero_point_change_to_the_top_eV": -0.05, "rev-vdW-DF2_prefactor_over_the_top_at_300_°C_per_s": "4.3e+12", "log10_rate_constant_per_s": {"rev-vdW-DF2": [5.0, 6.4, 7.3], "r²SCAN+rVV10": [4.3, 5.8, 6.8], "optB88-vdW": [3.9, 5.5, 6.5], "RPBE": [5.3, 6.6, 7.5], "range": [1.4, 1.1, 1.0], "range_without_RPBE": [1.1, 0.9, 0.8]}}, "from_the_gas": {"about": "Of an ideal gas that is trapped at every collision, and then either leaves or takes this step, on 15 sites a nm².", "collisions_per_site_and_s_at_10_Pa": [10000.0, 9300.0, 8600.0], "log10_chance_per_collision": {"rev-vdW-DF2": [0.0, 0.0, 0.0], "r²SCAN+rVV10": [0.0, 0.0, 0.0], "optB88-vdW": [0.0, 0.0, 0.0], "RPBE": [-4.9, -4.9, -4.8], "range": [4.9, 4.9, 4.8], "range_without_RPBE": [0.0, 0.0, 0.0]}}}, "in_rev-vdW-DF2": {"apart": {"SiH3OCH3*": "O to 1 Si; Si to 2 Nb and 1 Si; H to 1 Nb (×2)", "CH3O*": "O to 1 Nb and 1 Si", "SiH3*": "Si to 1 Nb and 1 Si; H to 1 Nb"}, "along_the_path": {"before": {"eV_against_the_top_on_the_structures_mesh": -0.26, "parting_O5–Si6_Å": 1.81, "bonded": "O to 1 Si; Si to 2 Nb and 2 Si; H to 1 Nb (×2)"}, "top": {"eV_against_the_top_on_the_structures_mesh": 0.0, "parting_O5–Si6_Å": 2.59, "bonded": "O to 1 Si; Si to 2 Nb and 1 Si; H to 1 Nb (×2)"}, "after": {"eV_against_the_top_on_the_structures_mesh": -0.05, "parting_O5–Si6_Å": 3.23, "bonded": "O to 1 Si; Si to 2 Nb and 1 Si; H to 1 Nb (×2)"}}, "at_the_top": {"bonds_to_the_slab_Å": {"O5–Si(s)": [1.72], "Si6–Si(s)": [2.35], "Si6–Nb(s)": [2.56, 2.71], "H7–Nb(s)": [1.89], "H9–Nb(s)": [1.97]}, "own_bonds_Å": {"C1–H2": 1.1, "C1–H3": 1.1, "C1–H4": 1.1, "C1–O5": 1.44, "Si6–H7": 1.66, "Si6–H8": 1.48, "Si6–H9": 1.64}, "bader_charge_e": -0.99, "bader_charges_e": {"C1": 0.46, "H2": 0.02, "H3": 0.01, "H4": 0.02, "O5": -1.33, "Si6": 1.56, "H7": -0.53, "H8": -0.6, "H9": -0.59}, "work_function_eV": {"clean": 4.98, "with_it": 4.53}, "d_band_centre_of_the_bonded_atoms_when_clean_eV": 0.62, "largest_move_of_a_slab_atom_Å": 0.22, "wavenumbers_cm-1": "61i 66 84 136 173 191 261 304 320 470 492 564 674 983 1126 1144 1211 1287 1314 1410 1432 1444 1498 2188 2917 2986 3019", "structure_Å": "C1 0.00 0.00 2.59; H2 0.39 0.28 3.57; H3 -0.84 0.66 2.31; H4 -0.36 -1.04 2.61; O5 1.08 0.15 1.65; Si6 2.67 2.13 1.16; H7 3.35 0.61 1.12; H8 2.66 2.33 2.63; H9 1.40 3.10 0.76; Si(s) 1.02 -0.52 0.07; Nb(s) 1.99 3.51 -1.07; Nb(s) 3.44 0.62 -0.77; Si(s) 4.50 3.14 0.07"}}, "run_times": ["a search for a fragment's poses with the learned potential PET-MAD (96 atoms): 997 s on 16 vCPUs (Intel Xeon).", "a search for a step's saddles with the learned potential PET-MAD (96 atoms): 827 s on 16 vCPUs (AMD EPYC).", "rev-vdW-DF2 search for a saddle and its ends in our DFT code, with the learned potential PET-MAD choosing the steps (96 atoms): 2,048 s on 16 vCPUs (Intel Xeon).", "rev-vdW-DF2 relaxation of a slab in our DFT code (87 atoms): 33 s on 16 vCPUs (AMD EPYC).", "rev-vdW-DF2 single point on a slab in our DFT code, with a search for lower electronic states, 3 runs (87 to 96 atoms): 16 to 214 s each on 16 vCPUs (AMD EPYC).", "r²SCAN+rVV10 single point on a slab in our DFT code, with a search for lower electronic states, 2 runs (87 to 96 atoms): 89 to 548 s each on 16 vCPUs (AMD EPYC, Intel Xeon).", "optB88-vdW single point on a slab in our DFT code, with a search for lower electronic states, 2 runs (87 to 96 atoms): 48 to 62 s each on 16 vCPUs (AMD EPYC).", "RPBE single point on a slab in our DFT code, with a search for lower electronic states, 2 runs (87 to 96 atoms): 24 to 35 s each on 16 vCPUs (AMD EPYC).", "searches for saddles and their ends with a learned potential, and not DFT (96 atoms): 7 s on one shared H100.", "rev-vdW-DF2 force constants of an adsorbate by finite differences in our DFT code, 2 runs (96 atoms): 372 to 1,173 s each on 16 vCPUs (AMD EPYC, Intel Xeon)."]}